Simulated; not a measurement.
{"title": "Zr dissolved in V₂N", "series": ["Guests in V₂N, on the V site", "Zr in conducting nitrides, on a metal's site"], "method": "Plane-wave PAW DFT in our DFT code, in a neutral periodic cell of the ideal crystal, of fixed size, at 0 K, with no zero-point energy or spin–orbit coupling. The learned potential PET-MAD-S 1.6 proposed starting structures, and gives none of the values. r²SCAN relaxed them with quicker settings: a 2×2×2 k-mesh, a smearing of 0.2 eV, coarser grids, larger cores for a host's late metals, and plane waves that fade out around 390 eV. r²SCAN's energies are single points at those structures, on a 6×6×6 mesh (interpolated from a coarser one) with that cutoff at 510 eV and a search for lower electronic and magnetic states, and are extrapolated from a smearing of 0.1 eV to none. PBEsol, RPBE and optB86b-vdW gave single points on the coarse mesh, with spin only where r²SCAN has moments and with those structures stretched to each one's own lattice, and take r²SCAN's correction for the mesh.", "definitions": "A solution energy is that of putting one guest atom in the crystal, and is positive where that costs energy. The guest comes from hexagonal close-packed Zr. A removed host atom goes to a reservoir at either of two limits. Each is where the host meets that pure element (body-centred cubic V; N₂ gas) or, if that comes first, where the other element's vacancies cost nothing. Each method has its own limits, which are named as in r²SCAN. These are outer bounds, which ignore antisites, the host's other compounds and any that the guest would form. A relaxation volume is by how much the defect would swell the crystal at a fixed shape (which the bulk modulus also assumes), from the cell's pressure. The strain energy is roughly what that swelling would take off the solution energy, and hasn't been taken off. A route's highest saddle includes the making of any vacancy, and so is its activation energy in equilibrium, along its easiest direction. Routes and sites that aren't listed aren't compared, and may be lower.", "known_errors": "These solution energies haven't been checked against measurements. In compounds, activation energies were on average 51% off the measured ones, and 9 of 10 were too high. That misses our mark for the values. In tests, a final mesh 1.6 times as dense moved 9 solution energies by 0.03 eV on average (0.9% of their size, and 0.06 eV at most). Cells of twice the size moved 15 solution energies by 0.05 eV on average (1.4% of their size, and 0.19 eV at most). VASP in our DFT code's place moved 9 solution energies by 0.01 eV on average (0.3% of their size, and 0.03 eV at most).", "host": {"name": "V₂N", "structure": "ε-Fe₂N type, a hexagonal metal with half its octahedral holes filled", "space_group": "P-31m (162)", "r²SCAN lattice constants, Å": [4.876, 4.876, 4.515], "r²SCAN bulk modulus, GPa": 287, "supercell": "108 sites, at least 10.75 Å from their images", "formation energy, eV per atom": {"r²SCAN": -1.1, "PBEsol": -1.12, "RPBE": -0.85, "optB86b-vdW": -1.1}, "r²SCAN mean Bader charges, e": {"V": 0.89, "N": -1.79}, "r²SCAN chemical potentials, in eV from the pure elements'": {"V-rich": {"V": 0.0, "N": -3.29}, "N-rich": {"V": -1.64, "N": 0.0}}}, "sites": {"on the V site": {"solution energy, eV": {"against pure V": {"r²SCAN": 0.62, "PBEsol": 0.6, "RPBE": 0.5, "optB86b-vdW": 0.53}, "V-rich": {"r²SCAN": 0.62, "PBEsol": 0.6, "RPBE": 0.5, "optB86b-vdW": 0.53}, "N-rich": {"r²SCAN": -1.03, "PBEsol": -1.08, "RPBE": -0.77, "optB86b-vdW": -1.11}}, "agreement": "r²SCAN, PBEsol, RPBE and optB86b-vdW put its value against pure V from 0.50 to 0.62 eV, a spread of 19% of r²SCAN's value.", "in r²SCAN": {"guest's nearest atoms' distances, Å": {"N": [2.11, 2.12, 2.12]}, "guest's Bader charge, e": 1.37, "guest's Bader volume, Å³": 12.7, "guest's moment, μB": 0.0, "relaxation volume, Å³": 8.2, "those distances in the perfect crystal, Å": {"N": [1.98, 1.98, 1.98]}, "guest's distance from the site, Å": 0.04, "largest move of a host atom, Å": 0.15, "strain energy of the fixed cell, eV": 0.05, "atoms around the guest (x y z from it, Å)": "N -0.88 1.53 1.17; N 1.71 0.00 -1.26; N -0.86 -1.48 -1.26; V 0.82 -1.42 2.25; V 0.80 1.46 2.25; V -1.66 0.03 2.25; V 2.49 -1.40 -0.03; V -0.03 -2.85 -0.03; V 0.81 -1.40 -2.36; V 2.47 1.45 -0.09; V -2.49 -1.42 -0.09; V -2.52 1.44 0.01; V 0.02 2.90 0.01; V 0.86 1.43 -2.38; V -1.67 -0.03 -2.38; N 1.62 -2.80 1.08; N 1.61 2.84 -1.19; N -3.27 0.02 -1.19"}}}, "compared": {"V-rich": {"each route's highest saddle over the guest on its lowest site, eV": {"by V vacancies": {"r²SCAN": 5.08, "PBEsol": 5.39, "RPBE": 4.74, "optB86b-vdW": 5.16}}}, "N-rich": {"each route's highest saddle over the guest on its lowest site, eV": {"by V vacancies": {"r²SCAN": 3.44, "PBEsol": 3.71, "RPBE": 3.47, "optB86b-vdW": 3.52}}}}, "run_times": ["r²SCAN relaxation of the perfect supercell, in our DFT code (108 atoms): 55 s on 16 vCPUs (AMD EPYC).", "r²SCAN single points at the full cutoff, on the fine mesh with a search for lower electronic states, and on the coarse mesh, in our DFT code (108 atoms): 657 s on 16 vCPUs (AMD EPYC).", "single points in PBEsol, RPBE, optB86b-vdW, in our DFT code (108 atoms): 103 s on 8 vCPUs (AMD EPYC).", "relaxations of a reference crystal or molecule in each functional, in our DFT code, 8 runs (1 to 9 atoms): 7 to 49 s each on 8 vCPUs (AMD EPYC).", "a search for single sites' forms with the learned potential PET-MAD-S 1.6, which only proposes structures (108 atoms): 83 s on 4 vCPUs (AMD EPYC).", "r²SCAN relaxations of one site, in our DFT code (108 atoms): 79 s on 8 vCPUs (AMD EPYC 9755).", "r²SCAN single points at the full cutoff, on the fine mesh with a search for lower electronic states, and on the coarse mesh, in our DFT code (108 atoms): 34 s on one H100.", "single points in PBEsol, RPBE, optB86b-vdW, in our DFT code (108 atoms): 10 s on one H100."]}